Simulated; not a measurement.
{"series": "A free film of polar orthorhombic (Pca2₁) ZrO2 with (100) faces, 6 layers of cations thick, at its crystal's own lattice, with n × (O added as a peroxide) on each face of the cell", "what_changes": "the number n", "about": "These values are gathered from the members' own records, and the series may have further members that aren't given here. A pair of members is compared in the methods that have both. The methods disagree on it if two put it in opposite orders, each by more than any stated margin, and it's otherwise too close to tell if one is within that margin. Signs are counted likewise. A percentage is null where the mean size is within the margin. Agreement between methods doesn't show that they're right.", "quantities": [{"quantity": "the mean surface energy of its two faces, against free O2 at 0 K, in J/m²", "methods_and_checks": ["Single points, in VASP unless another code is named, on r²SCAN+rVV10 structures that the learned potential PET-MAD searched, at 0 K with static nuclei. One-shot HSE06 is HSE06's energy and levels on r²SCAN+rVV10's orbitals, without self-consistency. It hasn't been checked against measurements. A search with twice the effort, from another seed, found a lower form, by over 0.02 J/m², in 3 of 34 films with an ending or moved ions that keep their phase. The largest gain was 0.09 J/m², or 8% of their mean surface energy. The records give the forms so found, but a film with no such start may have missed as much."], "members": [{"member": "n = 1", "note": "A film that we count as having left this phase is 0.03 J/m² lower in r²SCAN+rVV10. The bare film that its change counts from is only metastable, 0.03 J/m² over one that has left the phase, in r²SCAN+rVV10.", "r²SCAN+rVV10": 1.728, "r²SCAN": 1.544, "PBEsol": 1.396, "LDA": 1.478, "one-shot HSE06": 1.518, "HSE06": 1.51}, {"member": "n = 2", "note": "The bare film that its change counts from is only metastable, 0.03 J/m² over one that has left the phase, in r²SCAN+rVV10.", "r²SCAN+rVV10": 2.142, "r²SCAN": 2.012, "PBEsol": 1.724, "LDA": 1.63, "one-shot HSE06": 2.021, "HSE06": 2.006}], "agreement": {"margin": 0.02, "all methods": {"on_each_member's_sign": {"agree": 2, "disagree": 0}, "on_each_pair's_order": {"agree": 1, "disagree": 0}}, "r²SCAN against r²SCAN+rVV10": {"on_each_member's_sign": {"agree": 2, "disagree": 0}, "on_each_pair's_order": {"agree": 1, "disagree": 0}, "mean_difference": -0.157, "mean_absolute_difference_as_percent_of_the_mean_size": 8.1, "mean_absolute_difference_in_changes_between_members_as_percent_of_their_mean_size": 13.0}, "PBEsol against r²SCAN+rVV10": {"on_each_member's_sign": {"agree": 2, "disagree": 0}, "on_each_pair's_order": {"agree": 1, "disagree": 0}, "mean_difference": -0.375, "mean_absolute_difference_as_percent_of_the_mean_size": 19.4, "mean_absolute_difference_in_changes_between_members_as_percent_of_their_mean_size": 20.8}, "LDA against r²SCAN+rVV10": {"on_each_member's_sign": {"agree": 2, "disagree": 0}, "on_each_pair's_order": {"agree": 1, "disagree": 0}, "mean_difference": -0.381, "mean_absolute_difference_as_percent_of_the_mean_size": 19.7, "mean_absolute_difference_in_changes_between_members_as_percent_of_their_mean_size": 63.3}, "one-shot HSE06 against r²SCAN+rVV10": {"on_each_member's_sign": {"agree": 2, "disagree": 0}, "on_each_pair's_order": {"agree": 1, "disagree": 0}, "mean_difference": -0.165, "mean_absolute_difference_as_percent_of_the_mean_size": 8.6, "mean_absolute_difference_in_changes_between_members_as_percent_of_their_mean_size": 21.5}, "HSE06 against r²SCAN+rVV10": {"on_each_member's_sign": {"agree": 2, "disagree": 0}, "on_each_pair's_order": {"agree": 1, "disagree": 0}, "mean_difference": -0.177, "mean_absolute_difference_as_percent_of_the_mean_size": 9.1, "mean_absolute_difference_in_changes_between_members_as_percent_of_their_mean_size": 19.8}}}, {"quantity": "the film's energy over the compound's usual crystal, against free O2 at 0 K, in meV per cation", "methods_and_checks": ["Single points, in VASP unless another code is named, on r²SCAN+rVV10 structures that the learned potential PET-MAD searched, at 0 K with static nuclei. One-shot HSE06 is HSE06's energy and levels on r²SCAN+rVV10's orbitals, without self-consistency. It hasn't been checked against measurements. A search with twice the effort, from another seed, found a lower form, by over 0.02 J/m², in 3 of 34 films with an ending or moved ions that keep their phase. The largest gain was 0.09 J/m², or 8% of their mean surface energy. The records give the forms so found, but a film with no such start may have missed as much."], "members": [{"member": "n = 1", "note": "A film that we count as having left this phase is 0.03 J/m² lower in r²SCAN+rVV10. The bare film that its change counts from is only metastable, 0.03 J/m² over one that has left the phase, in r²SCAN+rVV10.", "r²SCAN+rVV10": 497.5, "r²SCAN": 463.5, "PBEsol": 426.2, "LDA": 435.8, "one-shot HSE06": 468.7, "HSE06": 467.0}, {"member": "n = 2", "note": "The bare film that its change counts from is only metastable, 0.03 J/m² over one that has left the phase, in r²SCAN+rVV10.", "r²SCAN+rVV10": 608.3, "r²SCAN": 588.7, "PBEsol": 513.8, "LDA": 476.4, "one-shot HSE06": 603.6, "HSE06": 599.8}], "agreement": {"margin": 3.0, "all methods": {"on_each_member's_sign": {"agree": 2, "disagree": 0}, "on_each_pair's_order": {"agree": 1, "disagree": 0}}, "r²SCAN against r²SCAN+rVV10": {"on_each_member's_sign": {"agree": 2, "disagree": 0}, "on_each_pair's_order": {"agree": 1, "disagree": 0}, "mean_difference": -26.8, "mean_absolute_difference_as_percent_of_the_mean_size": 4.8, "mean_absolute_difference_in_changes_between_members_as_percent_of_their_mean_size": 13.0}, "PBEsol against r²SCAN+rVV10": {"on_each_member's_sign": {"agree": 2, "disagree": 0}, "on_each_pair's_order": {"agree": 1, "disagree": 0}, "mean_difference": -82.9, "mean_absolute_difference_as_percent_of_the_mean_size": 15.0, "mean_absolute_difference_in_changes_between_members_as_percent_of_their_mean_size": 20.9}, "LDA against r²SCAN+rVV10": {"on_each_member's_sign": {"agree": 2, "disagree": 0}, "on_each_pair's_order": {"agree": 1, "disagree": 0}, "mean_difference": -96.8, "mean_absolute_difference_as_percent_of_the_mean_size": 17.5, "mean_absolute_difference_in_changes_between_members_as_percent_of_their_mean_size": 63.4}, "one-shot HSE06 against r²SCAN+rVV10": {"on_each_member's_sign": {"agree": 2, "disagree": 0}, "on_each_pair's_order": {"agree": 1, "disagree": 0}, "mean_difference": -16.7, "mean_absolute_difference_as_percent_of_the_mean_size": 3.0, "mean_absolute_difference_in_changes_between_members_as_percent_of_their_mean_size": 21.8}, "HSE06 against r²SCAN+rVV10": {"on_each_member's_sign": {"agree": 2, "disagree": 0}, "on_each_pair's_order": {"agree": 1, "disagree": 0}, "mean_difference": -19.5, "mean_absolute_difference_as_percent_of_the_mean_size": 3.5, "mean_absolute_difference_in_changes_between_members_as_percent_of_their_mean_size": 19.9}}}, {"quantity": "the film's gap, in eV", "methods_and_checks": ["Single points, in VASP unless another code is named, on r²SCAN+rVV10 structures that the learned potential PET-MAD searched, at 0 K with static nuclei. One-shot HSE06 is HSE06's energy and levels on r²SCAN+rVV10's orbitals, without self-consistency. The crystals' ionisation energies in HSE06, one-shot or self-consistent, against 9 from photoemission on oxides and GaN: 7% off on average (our mark is 10%), and 3 are too large in size; the changes between them are 71% off (mark 50%), and 24 of 27 go the right way. This missed our marks. A search with twice the effort, from another seed, found a lower form, by over 0.02 J/m², in 3 of 34 films with an ending or moved ions that keep their phase. The largest gain was 0.09 J/m², or 8% of their mean surface energy. The records give the forms so found, but a film with no such start may have missed as much. One-shot gaps are wider than self-consistent ones by 10% in TiO2, 32% in CeO2, and within 5% of them in our other compounds that had both."], "members": [{"member": "n = 1", "note": "A film that we count as having left this phase is 0.03 J/m² lower in r²SCAN+rVV10. The bare film that its change counts from is only metastable, 0.03 J/m² over one that has left the phase, in r²SCAN+rVV10.", "r²SCAN+rVV10": 4.04, "one-shot HSE06": 5.41, "HSE06": 5.3}, {"member": "n = 2", "note": "The bare film that its change counts from is only metastable, 0.03 J/m² over one that has left the phase, in r²SCAN+rVV10.", "r²SCAN+rVV10": 3.37, "one-shot HSE06": 4.71, "HSE06": 4.54}], "agreement": {"margin": 0.05, "all methods": {"on_each_member's_sign": {"agree": 2, "disagree": 0}, "on_each_pair's_order": {"agree": 1, "disagree": 0}}, "one-shot HSE06 against r²SCAN+rVV10": {"on_each_member's_sign": {"agree": 2, "disagree": 0}, "on_each_pair's_order": {"agree": 1, "disagree": 0}, "mean_difference": 1.35, "mean_absolute_difference_as_percent_of_the_mean_size": 36.6, "mean_absolute_difference_in_changes_between_members_as_percent_of_their_mean_size": 4.5}, "HSE06 against r²SCAN+rVV10": {"on_each_member's_sign": {"agree": 2, "disagree": 0}, "on_each_pair's_order": {"agree": 1, "disagree": 0}, "mean_difference": 1.21, "mean_absolute_difference_as_percent_of_the_mean_size": 32.8, "mean_absolute_difference_in_changes_between_members_as_percent_of_their_mean_size": 13.4}}}, {"quantity": "the crystal's ionisation energy through the film's faces, as their mean, in eV", "methods_and_checks": ["Single points, in VASP unless another code is named, on r²SCAN+rVV10 structures that the learned potential PET-MAD searched, at 0 K with static nuclei. One-shot HSE06 is HSE06's energy and levels on r²SCAN+rVV10's orbitals, without self-consistency. The crystals' ionisation energies in HSE06, one-shot or self-consistent, against 9 from photoemission on oxides and GaN: 7% off on average (our mark is 10%), and 3 are too large in size; the changes between them are 71% off (mark 50%), and 24 of 27 go the right way. This missed our marks. A search with twice the effort, from another seed, found a lower form, by over 0.02 J/m², in 3 of 34 films with an ending or moved ions that keep their phase. The largest gain was 0.09 J/m², or 8% of their mean surface energy. The records give the forms so found, but a film with no such start may have missed as much. One-shot gaps are wider than self-consistent ones by 10% in TiO2, 32% in CeO2, and within 5% of them in our other compounds that had both."], "members": [{"member": "n = 1", "note": "A film that we count as having left this phase is 0.03 J/m² lower in r²SCAN+rVV10. The bare film that its change counts from is only metastable, 0.03 J/m² over one that has left the phase, in r²SCAN+rVV10.", "r²SCAN+rVV10": 7.69, "one-shot HSE06": 8.43, "HSE06": 8.45}, {"member": "n = 2", "note": "The bare film that its change counts from is only metastable, 0.03 J/m² over one that has left the phase, in r²SCAN+rVV10.", "r²SCAN+rVV10": 9.0, "one-shot HSE06": 9.75, "HSE06": 9.88}], "agreement": {"margin": 0.05, "all methods": {"on_each_member's_sign": {"agree": 2, "disagree": 0}, "on_each_pair's_order": {"agree": 1, "disagree": 0}}, "one-shot HSE06 against r²SCAN+rVV10": {"on_each_member's_sign": {"agree": 2, "disagree": 0}, "on_each_pair's_order": {"agree": 1, "disagree": 0}, "mean_difference": 0.745, "mean_absolute_difference_as_percent_of_the_mean_size": 8.9, "mean_absolute_difference_in_changes_between_members_as_percent_of_their_mean_size": 0.8}, "HSE06 against r²SCAN+rVV10": {"on_each_member's_sign": {"agree": 2, "disagree": 0}, "on_each_pair's_order": {"agree": 1, "disagree": 0}, "mean_difference": 0.82, "mean_absolute_difference_as_percent_of_the_mean_size": 9.8, "mean_absolute_difference_in_changes_between_members_as_percent_of_their_mean_size": 9.2}}}, {"quantity": "the energy of the change from the bare film, against free O2 at 0 K, in eV for each (O added as a peroxide)", "methods_and_checks": ["Single points, in VASP unless another code is named, on r²SCAN+rVV10 structures that the learned potential PET-MAD searched, at 0 K with static nuclei. One-shot HSE06 is HSE06's energy and levels on r²SCAN+rVV10's orbitals, without self-consistency. It hasn't been checked against measurements. A search with twice the effort, from another seed, found a lower form, by over 0.02 J/m², in 3 of 34 films with an ending or moved ions that keep their phase. The largest gain was 0.09 J/m², or 8% of their mean surface energy. The records give the forms so found, but a film with no such start may have missed as much."], "members": [{"member": "n = 1", "note": "A film that we count as having left this phase is 0.03 J/m² lower in r²SCAN+rVV10. The bare film that its change counts from is only metastable, 0.03 J/m² over one that has left the phase, in r²SCAN+rVV10.", "r²SCAN+rVV10": -0.061, "r²SCAN": 0.064, "PBEsol": -0.097, "LDA": -0.417, "one-shot HSE06": 0.234, "HSE06": 0.22}, {"member": "n = 2", "note": "The bare film that its change counts from is only metastable, 0.03 J/m² over one that has left the phase, in r²SCAN+rVV10.", "r²SCAN+rVV10": 0.302, "r²SCAN": 0.407, "PBEsol": 0.215, "LDA": -0.086, "one-shot HSE06": 0.521, "HSE06": 0.508}], "agreement": {"margin": 0.03, "all methods": {"on_each_member's_sign": {"agree": 0, "disagree": 2}, "on_each_pair's_order": {"agree": 1, "disagree": 0}}, "r²SCAN against r²SCAN+rVV10": {"on_each_member's_sign": {"agree": 1, "disagree": 1}, "on_each_pair's_order": {"agree": 1, "disagree": 0}, "mean_difference": 0.115, "mean_absolute_difference_as_percent_of_the_mean_size": 63.4, "mean_absolute_difference_in_changes_between_members_as_percent_of_their_mean_size": 5.5}, "PBEsol against r²SCAN+rVV10": {"on_each_member's_sign": {"agree": 2, "disagree": 0}, "on_each_pair's_order": {"agree": 1, "disagree": 0}, "mean_difference": -0.0615, "mean_absolute_difference_as_percent_of_the_mean_size": 33.9, "mean_absolute_difference_in_changes_between_members_as_percent_of_their_mean_size": 14.0}, "LDA against r²SCAN+rVV10": {"on_each_member's_sign": {"agree": 1, "disagree": 1}, "on_each_pair's_order": {"agree": 1, "disagree": 0}, "mean_difference": -0.372, "mean_absolute_difference_as_percent_of_the_mean_size": 205.0, "mean_absolute_difference_in_changes_between_members_as_percent_of_their_mean_size": 8.8}, "one-shot HSE06 against r²SCAN+rVV10": {"on_each_member's_sign": {"agree": 1, "disagree": 1}, "on_each_pair's_order": {"agree": 1, "disagree": 0}, "mean_difference": 0.257, "mean_absolute_difference_as_percent_of_the_mean_size": 141.6, "mean_absolute_difference_in_changes_between_members_as_percent_of_their_mean_size": 20.9}, "HSE06 against r²SCAN+rVV10": {"on_each_member's_sign": {"agree": 1, "disagree": 1}, "on_each_pair's_order": {"agree": 1, "disagree": 0}, "mean_difference": 0.244, "mean_absolute_difference_as_percent_of_the_mean_size": 134.2, "mean_absolute_difference_in_changes_between_members_as_percent_of_their_mean_size": 20.7}}}, {"quantity": "the mean surface stress, in N/m", "methods_and_checks": ["Single points, in VASP unless another code is named, on r²SCAN+rVV10 structures that the learned potential PET-MAD searched, at 0 K with static nuclei. One-shot HSE06 is HSE06's energy and levels on r²SCAN+rVV10's orbitals, without self-consistency. It hasn't been checked against measurements. A search with twice the effort, from another seed, found a lower form, by over 0.02 J/m², in 3 of 34 films with an ending or moved ions that keep their phase. The largest gain was 0.09 J/m², or 8% of their mean surface energy. The records give the forms so found, but a film with no such start may have missed as much."], "members": [{"member": "n = 1", "note": "A film that we count as having left this phase is 0.03 J/m² lower in r²SCAN+rVV10. The bare film that its change counts from is only metastable, 0.03 J/m² over one that has left the phase, in r²SCAN+rVV10.", "r²SCAN+rVV10": 0.73}, {"member": "n = 2", "note": "The bare film that its change counts from is only metastable, 0.03 J/m² over one that has left the phase, in r²SCAN+rVV10.", "r²SCAN+rVV10": -1.48}]}, {"quantity": "the polar shift in the film's middle, as a percentage of the crystal's", "methods_and_checks": ["Single points, in VASP unless another code is named, on r²SCAN+rVV10 structures that the learned potential PET-MAD searched, at 0 K with static nuclei. One-shot HSE06 is HSE06's energy and levels on r²SCAN+rVV10's orbitals, without self-consistency. It hasn't been checked against measurements. A search with twice the effort, from another seed, found a lower form, by over 0.02 J/m², in 3 of 34 films with an ending or moved ions that keep their phase. The largest gain was 0.09 J/m², or 8% of their mean surface energy. The records give the forms so found, but a film with no such start may have missed as much."], "members": [{"member": "n = 1", "note": "A film that we count as having left this phase is 0.03 J/m² lower in r²SCAN+rVV10. The bare film that its change counts from is only metastable, 0.03 J/m² over one that has left the phase, in r²SCAN+rVV10.", "r²SCAN+rVV10": 81.0}, {"member": "n = 2", "note": "The bare film that its change counts from is only metastable, 0.03 J/m² over one that has left the phase, in r²SCAN+rVV10.", "r²SCAN+rVV10": 86.0}]}]}